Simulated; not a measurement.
{"formula": "AgInSe2", "space_group": "I-42d", "property": "refractive index and optical absorption", "method": {"name": "r²SCAN+rVV10 by independent particles, moved to HSE06's gap, without excitons, local fields, phonons or spin–orbit coupling", "program": "dft", "known_error": "In our tests on 54 crystals with direct gaps over 1.2 eV, it missed the refractive index measured below the gap by 3% on average, while Abbe numbers were about a quarter too high, and absorption near the edge was often only half the measured."}, "notes": ["The onsets share the error of HSE06's gap. In our tests on 80 compounds of Cu or Ag, HSE06 missed the measured gap by 0.35 eV on average, and was usually too narrow.", "The remaining notes are on the crystal's structure and ground state.", "r²SCAN+rVV10 puts Cu's and Ag's filled d levels too high, so such a compound's gap is typically 0.6 to 1.1 eV too narrow, and can close."], "caution": "Some of these results are doubtful; see the notes after them.", "values": {"refractive_index_at_long_wavelengths": 2.76, "electronic_permittivity": 7.61, "refractive_index_at_589_nm": 2.89, "refractive_index_at_589_nm_by_polarisation": {"across c": 2.93, "along c": 2.82}, "birefringence_at_long_wavelengths": 0.005, "birefringence_at_589_nm": 0.112, "abbe_number": null, "onset_of_direct_absorption_at_1_per_μm_eV": 1.03, "onset_above_band_gap_eV": 0.1, "onset_of_direct_absorption_at_10_per_μm_eV": 2.28, "direct_absorption_at_589_nm_per_μm": 8.4, "efficiency_of_an_ideal_solar_cell_0.5_μm_thick_by_direct_absorption_percent": 28.1}, "measured": ["Measured: electronic permittivity 7.2 (298 K).", "Measured: electronic permittivity 7.2 (chalcopyrite).", "Measured: refractive index 2.62 (chalcopyrite, at 10600 nm).", "Measured: refractive index 2.6251 (at 10000 nm, in the basal plane).", "Measured: refractive index 2.6838 (at 2000 nm, along c).", "Measured: refractive index 2.8265 (at 1050 nm, in the basal plane).", "Measured: refractive index 2.6274 (at 10000 nm, along c).", "Measured: size of the birefringence 0.003 (ne > no)."], "structure": {"cell": {"a": 6.124, "c": 11.774}, "sites": [["Ag", "4a", 0, 0, 0], ["In", "4b", 0, 0, 0.5], ["Se", "8d", 0.2556, 0.25, 0.125]], "relaxed_in": "r²SCAN+rVV10", "starting_structure": "a measured one from the Crystallography Open Database"}, "ground_state": {"method": "r²SCAN+rVV10", "program": "dft", "energy_above_hull_meV_per_atom": 0, "magnetic_order": "none"}, "notes_on_the_results": {"notes": ["Every transition is moved up by 0.57 eV, which makes the least direct gap 0.93 eV, as in HSE06. That is also its band gap.", "The transition across r²SCAN+rVV10's least direct gap, at Γ, is allowed: its Kane energy 2|p|²/m is 2.3 eV, as a mean over polarisations (0.00 across c and 6.9 along c).", "Some polarisation reaches 1 per μm at 0.94 eV, and at 1.12 eV all of them do, a spread of 0.18 eV. By axis, it is first reached at 1.12 eV across c and 0.94 eV along c.", "Up to 8 eV, the mean ε₂, smoothed, has peaks of 5.9 at 3.1 eV, 5.5 at 3.9 eV, 7.7 at 5.5 eV and 8.9 at 6.9 eV.", "Light of 589 nm lies above the direct gap, so the index there is the real part of a complex one, which we haven't tested and which can change fast with the wavelength. The mean index rises by 0.0980 from 656 to 486 nm, for an Abbe number of 19.3, which doesn't count, since the crystal absorbs at or near those wavelengths.", "Sunlight (AM1.5G) offers 51.7 mA/cm² above the band gap of 0.93 eV, of which a film 500 nm thick on a mirror, with no reflection at its front, absorbs 47.6. With only the radiative loss of a perfect absorber with that gap, a film's efficiency would be 28.1%. That is as uncertain as the absorption near the edge.", "The shift exceeds the gap that it corrects, so the strength of the absorption near the edge is uncertain."]}, "run_times": {"this_property": ["HSE06 single point, 2 runs (8 atoms, 75 k-points): 20 to 23 s each on 16 vCPUs (AMD EPYC).", "r²SCAN+rVV10 single point with independent-particle optics, 2 runs (8 atoms, 147 k-points): 28 s (1 k-point for the optics, 11 empty bands) and 2.4 min (40 empty bands) on 4 vCPUs (AMD EPYC).", "Together these used 23 vCPU-minutes."]}}